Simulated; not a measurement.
{"step": "Al(N(CH3)2)2(Cp)* → Al(N(CH3)2)(Cp)* + N(CH3)2*", "abbreviations": {"Cp": "cyclopentadienyl, C5H5"}, "face": "Ni₂Al₃(10-11)", "about": "Part of a network of reactions for the thermal atomic layer deposition of Ni2Al3 on itself. The slab was cut from the crystal at rev-vdW-DF2's lattice (a = 4.023, c = 4.895 Å), and is 8.5 Å thick, with its lowest 56% of atoms held and Al outermost. In rev-vdW-DF2 it had the lowest surface energy of 27 endings of 9 low-index faces that aren't polar, each in its smallest cell, at chemical potentials midway between those of the film's equilibria with its two neighbouring solids. In rev-vdW-DF2's tests of this slab with Cl, CO and an adatom, a finer k-mesh than the energies' moved an energy of adsorption by up to 0.01 eV (0.9%), a wider cell (where the site was the same) by 0.01 eV (0.9%), and more held layers by 0.04 eV (2.9%), where the percentages are of those energies' mean size.", "method": "Plane-wave PAW DFT in our DFT code. rev-vdW-DF2 made the structures and vibrations, from starts that learned potentials proposed, and r²SCAN+rVV10, optB88-vdW and RPBE are single points on those structures. optB88-vdW is close kin to rev-vdW-DF2, so their agreement shows little, and RPBE has no dispersion, so it binds large fragments too weakly. A star marks what is adsorbed. Each fragment is alone in its cell on a clean face, where a film that grows is crowded and rough. Energies are electronic, with no zero-point energy unless they say so. The slab is Al96Ni48, with its lowest 80 atoms held, in a cell of 1.93 nm² by 27.5 Å, with a dipole correction. Its k-mesh is 2×2 shifted for structures and 3×3 for energies, which are extrapolated from a Gaussian smearing of 0.2 eV. Each energy had a search for lower electronic states. rev-vdW-DF2's also tested for a magnet, and the other methods have spin only where it found one. Wavenumbers are with the slab held still, so by the reduced mass the stretch of a bond to one of its atoms is too low, by up to about half where that atom is much the lighter. Reactants and products are each at their lowest found, and apart, from runs that aren't among those timed here. Free molecules and solids were relaxed in rev-vdW-DF2 too, in cells and meshes of their own, and each method has one cutoff for them and the slab. Atoms count as bonded within 1.22 times the sum of their covalent radii plus 0.1 Å, and hollows of different stacking aren't told apart.", "search": "The learned potential PET-MAD began 18 scans and 40 guesses with the bonds half made, and refined the lowest, which it also tried at 24 other places. Another learned potential climbed from 32 copies of the lowest tops. DFT tried 4 of the lowest paths, and a lower one may exist. Moves between sites and conformers are taken to be faster than the step. One calculator jumped between all these structures, which is the likely cause of any warning on its trajectory's energy.", "known_errors": ["Against 15 barriers of small molecules on Ru, Rh, Ir and NiAl, derived from measurements (three are those of functionals that match molecular beams, one of them RPBE), the mean absolute error was 0.41 eV (46% of the mean size) in rev-vdW-DF2, 0.50 (55%) in r²SCAN+rVV10, 0.35 (39%) in optB88-vdW and 0.16 (18%) in RPBE. On average rev-vdW-DF2 put the 7 from the gas 0.56 eV (77%) too low, the 5 splittings on the surface 0.29 eV (31%) too low and the 3 recombinations 0.28 eV (22%) too high. In rev-vdW-DF2, 29 differences between them of over 0.2 eV (0.87 on average) were 58% off, and 86% had the right sign. So rev-vdW-DF2 missed our pass mark (0.2 eV and 25%, with differences under 50% off and 85% right in sign). RPBE met it. Trends between faces are barely tested. No measured case had a halogen, a precursor or a large ligand, or was on Mo or a silicide.", "In all 26 whole reactions that were checked against tabulated enthalpies (of metal halides, carbonyls and RuO₄), all four methods put the way from the gaseous precursor to the film too far uphill, by a mean 1.6 to 1.9 eV a molecule (47% to 57% of the mean size). Their spread doesn't show this error, and how it's shared among the steps is unknown.", "A random 162 steps were searched again on PET-MAD alone, about three times as hard and from another seed. In rev-vdW-DF2 its top was over 0.1 eV lower (about 14% of a typical barrier) in 24, and that much higher in 11. Only 10 of the lower ones were converged saddles that lead to the products, and those were at most 0.5 eV lower.", "As a test of the program alone, VASP made r²SCAN+rVV10 single points on the same structures for 1099 steps of smaller fragments without spin. Its barriers differed from our DFT code's by a mean 0.004 eV (0.6% of their mean size), and by at most 0.03."], "outcome": "The top is a saddle that was converged on DFT's forces, with a negative curvature along its mode. DFT relaxations from its two sides gave the structures before and after it. Those could stop at 0.05 eV/Å, so either may be a shelf and no true minimum.", "top_above_the_reactants_eV": {"rev-vdW-DF2": 0.96, "r²SCAN+rVV10": 0.99, "optB88-vdW": 0.95, "RPBE": 0.86, "range": "0.13 eV, 14% of their mean size (0.04 eV without RPBE)"}, "top_above_the_free_molecule_eV": {"rev-vdW-DF2": -2.41, "r²SCAN+rVV10": -2.53, "optB88-vdW": -2.46, "RPBE": -0.44, "range": "2.09 eV, 107% of their mean size (0.12 eV without RPBE)", "signs": "agree"}, "reaction_energy_eV": {"rev-vdW-DF2": -0.17, "r²SCAN+rVV10": -0.15, "optB88-vdW": -0.18, "RPBE": -0.49, "range": "0.34 eV, 137% of their mean size (0.03 eV without RPBE)", "signs": "agree"}, "rates": {"about": "By transition-state theory, at kT/h over the highest in free energy of the top and the two sides, with no tunnelling, diffusion or count of equivalent paths. Where two fragments meet, a constant is per site, and is to be multiplied by both coverages. The adsorbate's atoms vibrate harmonically on a rigid slab, with imaginary modes and those under 50 cm⁻¹ raised to that, which understates the entropy of what is loosely bound.", "°C": [200, 300, 400], "forward": {"rev-vdW-DF2_zero_point_change_to_the_top_eV": -0.07, "rev-vdW-DF2_prefactor_over_the_top_at_300_°C_per_s": "3.9e+13", "log10_rate_constant_per_s": {"rev-vdW-DF2": [4.1, 5.8, 7.0], "r²SCAN+rVV10": [3.7, 5.5, 6.8], "optB88-vdW": [4.1, 5.8, 7.0], "RPBE": [5.1, 6.7, 7.8], "range": [1.4, 1.2, 1.0], "range_without_RPBE": [0.4, 0.3, 0.2]}}, "backward": {"rev-vdW-DF2_zero_point_change_to_the_top_eV": -0.01, "rev-vdW-DF2_prefactor_over_the_top_at_300_°C_per_s": "4.3e+12", "log10_rate_constant_per_s": {"rev-vdW-DF2": [0.6, 2.7, 4.2], "r²SCAN+rVV10": [0.5, 2.6, 4.1], "optB88-vdW": [0.6, 2.7, 4.2], "RPBE": [-1.6, 0.9, 2.6], "range": [2.2, 1.8, 1.6], "range_without_RPBE": [0.1, 0.1, 0.1]}}, "from_the_gas": {"about": "Of an ideal gas that is trapped at every collision, and then either leaves or takes this step, on 15 sites a nm².", "collisions_per_site_and_s_at_10_Pa": [6000.0, 5500.0, 5000.0], "log10_chance_per_collision": {"rev-vdW-DF2": [0.0, 0.0, 0.0], "r²SCAN+rVV10": [0.0, 0.0, 0.0], "optB88-vdW": [0.0, 0.0, 0.0], "RPBE": [-3.8, -4.6, -5.1], "range": [3.8, 4.6, 5.1], "range_without_RPBE": [0.0, 0.0, 0.0]}}}, "in_rev-vdW-DF2": {"apart": {"Al(N(CH3)2)2(Cp)*": "Al to 3 Al; N to 1 Al (×2); C to 1 Al (×4)", "Al(N(CH3)2)(Cp)*": "Al to 4 Al; N to 1 Al; C to 1 Al (×2)", "N(CH3)2*": "N to 2 Al"}, "along_the_path": {"before": {"eV_against_the_top_on_the_structures_mesh": -0.62, "parting_Al1–N6_Å": 1.99, "bonded": "Al to 4 Al; N to 1 Al (×2); C to 1 Al (×2)"}, "top": {"eV_against_the_top_on_the_structures_mesh": 0.0, "parting_Al1–N6_Å": 2.91, "bonded": "Al to 4 Al; N to 1 Al (×2); C to 1 Al (×2)"}, "after": {"eV_against_the_top_on_the_structures_mesh": -0.51, "parting_Al1–N6_Å": 3.59, "bonded": "Al to 4 Al; N to 2 Al; N to 1 Al; C to 1 Al (×2)"}}, "at_the_top": {"bonds_to_the_slab_Å": {"Al1–Al(s)": [2.65, 2.69, 2.81, 2.87], "N6–Al(s)": [1.93], "N15–Al(s)": [2.07], "C20–Al(s)": [2.05], "C28–Al(s)": [2.22]}, "own_bonds_Å": {"C2–N6": 1.46, "N6–C7": 1.46, "Al1–N15": 1.97, "C11–N15": 1.48, "N15–C16": 1.48, "C20–C22": 1.49, "C22–C24": 1.36, "Al1–C26": 1.96, "C24–C26": 1.48, "Al1–C28": 2.37, "C20–C28": 1.55, "C26–C28": 1.56}, "bader_charge_e": -2.52, "bader_charges_e": {"Al1": 1.18, "C2": 0.31, "N6": -1.38, "C7": 0.33, "C11": 0.29, "N15": -1.51, "C16": 0.29, "C20": -0.56, "C22": -0.11, "C24": -0.04, "C26": -0.59, "C28": -0.66}, "work_function_eV": {"clean": 3.88, "with_it": 3.43}, "largest_move_of_a_slab_atom_Å": 0.55, "wavenumbers_cm-1": "174i 71 84 97 106 131 140 162 168 180 187 202 221 236 246 258 262 274 277 290 301 307 366 408 420 476 523 548 623 698 714 778 798 862 874 892 896 915 951 981 992 1017 1023 1029 1067 1073 1081 1095 1110 1113 1130 1141 1199 1199 1204 1206 1319 1376 1378 1400 1401 1407 1416 1421 1432 1434 1443 1446 1452 1521 2841 2843 2851 2877 2881 2890 2891 2914 2930 2932 2938 2942 2999 3014 3046 3056 3080", "structure_Å": "Al1 0.00 0.00 1.99; C2 -1.14 2.83 2.80; H3 -0.89 2.39 3.78; H4 -1.53 3.85 2.98; H5 -0.19 2.92 2.23; N6 -2.11 2.01 2.07; C7 -3.32 1.90 2.87; H8 -3.12 1.44 3.86; H9 -3.77 2.90 3.05; H10 -4.09 1.30 2.36; C11 -2.40 -1.35 2.92; H12 -2.23 -1.09 3.98; H13 -2.96 -0.55 2.44; H14 -3.03 -2.27 2.89; N15 -1.13 -1.59 2.21; C16 -0.49 -2.76 2.86; H17 0.39 -3.08 2.29; H18 -1.20 -3.60 2.89; H19 -0.18 -2.53 3.89; C20 3.60 -0.46 2.11; H21 4.31 -1.09 2.68; C22 3.58 0.93 2.64; H23 4.45 1.59 2.61; C24 2.42 1.23 3.28; H25 2.20 2.18 3.77; C26 1.47 0.09 3.29; H27 1.21 -0.27 4.30; C28 2.14 -0.96 2.34; H29 2.11 -1.98 2.74; Al(s) -1.31 -1.69 0.15; Al(s) 0.77 1.43 -0.15; Al(s) -1.94 1.26 0.30; Al(s) 1.56 -1.20 0.21; Al(s) 4.27 -0.60 0.18"}}, "notes": ["Whatever has over nine atoms other than H is in a wider cell than the rest. Each energy is taken against its own cell's clean slab.", "No barrier was sought between the gas and its adsorbed state."], "doubts": ["Some of these results are doubtful; see the notes after them."], "notes_on_the_results": {"doubts": ["Al(N(CH3)2)2(Cp)* has a ring that lies on the slab, and holds its Al by only one carbon, so it's well on the way to splitting."]}, "run_times": ["a search for a fragment's poses with the learned potential PET-MAD (173 atoms): 2,642 s on 16 vCPUs (Intel Xeon).", "a search for a step's saddles with the learned potential PET-MAD (173 atoms): 1,706 s on 16 vCPUs (AMD EPYC).", "rev-vdW-DF2 search for a saddle and its ends in our DFT code, with the learned potential PET-MAD choosing the steps, 2 runs (173 atoms): 1,088 to 1,891 s each on 16 vCPUs (AMD EPYC).", "rev-vdW-DF2 relaxation of a slab in our DFT code (144 atoms): 128 s on 16 vCPUs (Intel Xeon).", "rev-vdW-DF2 single point on a slab in our DFT code, with a search for lower electronic states, 2 runs (144 atoms): 99 to 707 s each on 16 vCPUs (AMD EPYC, Intel Xeon).", "r²SCAN+rVV10 single point on a slab in our DFT code, with a search for lower electronic states, 2 runs (144 to 173 atoms): 380 to 767 s each on 16 vCPUs (Intel Xeon).", "optB88-vdW single point on a slab in our DFT code, with a search for lower electronic states, 2 runs (144 to 173 atoms): 102 to 132 s each on 16 vCPUs (AMD EPYC).", "RPBE single point on a slab in our DFT code, with a search for lower electronic states, 2 runs (144 to 173 atoms): 76 to 80 s each on 16 vCPUs (AMD EPYC).", "searches for saddles and their ends with a learned potential, and not DFT (173 atoms): 43 s on one shared H100.", "a run of our DFT code that needed more memory (173 atoms): 785 s on 16 vCPUs (Intel Xeon).", "rev-vdW-DF2 single point on a slab in our DFT code, with a search for lower electronic states (173 atoms): 324 s on 32 vCPUs (AMD EPYC).", "rev-vdW-DF2 force constants of an adsorbate by finite differences in our DFT code, 5 runs (173 atoms): 1,203 to 2,071 s each on 16 vCPUs (AMD EPYC, Intel Xeon)."]}